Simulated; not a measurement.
{"formula": "Rb2Be2Si2O7", "space_group": "Pnn2", "property": "large polarons", "method": {"name": "r²SCAN, by Fröhlich's model and Feynman's solution of it, from the band masses, the Born charges and the vibrations at Γ", "program": "dft", "known_error": "In our tests on six simple semiconductors and halides, the electrons' coupling lay within 20% of the value that follows from measurements in five (listed by Devreese, arXiv:cond-mat/0004497) and was half of it in CuCl (whose measured phonon we took from memory), and holes, edges of d or f bands and compounds of Pb, Bi or Po weren't tested."}, "notes": ["Masses are in electron masses, at the polar phonons' energy from each band edge, and α is the Fröhlich coupling. The model leaves out short-range forces, which can trap a carrier whatever its α.", "Here k is in the reciprocal vectors of the cell that is given.", "The remaining notes are on the crystal's structure and ground state.", "The gap in r²SCAN is typically 20 to 30% too narrow, by our tests."], "values": {"electron_frohlich_coupling": 3.35, "electron_polaron_binding_meV": 165, "electron_polaron_mass_m_e": 1.0, "hole_frohlich_coupling": 9.02, "hole_polaron_binding_meV": null, "hole_polaron_mass_m_e": null, "mean_longitudinal_polar_phonon_meV": 47}, "structure": {"cell": {"a": 5.146, "b": 8.307, "c": 8.917}, "sites": [["Rb", "2a", 0, 0, 0], ["Rb", "2b", 0, 0.5, 0.0518], ["Be", "4c", 0.0026, 0.257, 0.6869], ["Si", "4c", 0.0022, 0.1976, 0.3561], ["O", "2a", 0, 0, 0.3665], ["O", "4c", 0.0765, 0.2634, 0.5208], ["O", "4c", 0.215, 0.2461, 0.8064], ["O", "4c", 0.2166, 0.2499, 0.2334]], "relaxed_in": "r²SCAN", "starting_structure": "a calculated one from the Materials Project"}, "ground_state": {"method": "r²SCAN", "program": "dft", "energy_above_hull_meV_per_atom": 2, "magnetic_order": "none"}, "notes_on_the_results": {"notes": ["ε∞ is 2.40 and ε₀ is 5.86, and 1/ε∞ − 1/ε₀, as a mean over directions, is 0.246. The longitudinal polar modes that screen most lie between 14 and 147 meV. One mean stands for them only roughly.", "Electrons, at Γ: the conductivity mass is 0.50, and α uses ⟨√m⟩² = 0.50. Summed over the polar modes, α is 3.35, and with a mean phonon of 47 meV the length √(ħ/2mω) is 12.8 Å. The polaron is bound by 165 meV, and its mass is 1.0.", "Holes, at Γ: the conductivity mass is 3.5, and α uses ⟨√m⟩² = 3.6. Summed over the polar modes, α is 9.02, and with a mean phonon of 46 meV the length √(ħ/2mω) is 4.8 Å. The polaron is bound by 536 meV, and its mass is 240. The polaron's binding and mass count as no value, since so strongly coupled a carrier may well trap itself and hop, which a large polaron's model doesn't describe. Another valley at a point near k = (0.5, 0.5, 0.5), 0.12 eV further from the gap, is left out."]}, "run_times": {"this_property": ["r²SCAN DFPT Γ-point phonons, permittivity and Born charges with their ground state (26 atoms, 24 k-points, further k-points of its own for the field's response): 57 s on 16 vCPUs (AMD EPYC).", "r²SCAN single point with band energies (26 atoms, 24 k-points, bands at 56 k-points): 18 s on 16 vCPUs (AMD EPYC).", "r²SCAN single point with band energies, 3 runs (26 atoms, 24 k-points, bands at 14 k-points): 21 to 27 s each on 4 vCPUs (AMD EPYC), summing to 70 s.", "Together these used 25 vCPU-minutes."]}}